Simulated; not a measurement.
{"formula": "KMoP2O7", "space_group": "P2_1/c", "property": "refractive index and optical absorption", "method": {"name": "r²SCAN+U by independent particles, moved to HSE06's gap, without excitons, local fields, phonons or spin–orbit coupling", "program": "dft", "known_error": "We have no test on magnets, and in our tests on 54 other crystals with direct gaps over 1.2 eV, it missed the refractive index measured below the gap by 3% on average."}, "notes": ["In a magnet one shift for all transitions is crude, and those within an ion's own shell, which colour many such crystals, are missing.", "The onsets share the error of HSE06's gap. In our one test on a magnet of a 4d or 5d metal HSE06's gap was about 2 eV wider than the measured one, and in 44 magnetic insulators of 3d metals it missed by 0.7 eV on average.", "The remaining notes are on the crystal's structure and ground state.", "The gap in r²SCAN+U may be too narrow, but a U on Mo or W can also open a gap in a crystal that is really a metal.", "r²SCAN+U can choose the wrong magnetic order, or give one to a crystal that really has none."], "caution": "Some of these results are doubtful; see the notes after them.", "values": {"refractive_index_at_long_wavelengths": 1.7, "electronic_permittivity": 2.88, "refractive_index_at_589_nm": 1.72, "refractive_index_at_589_nm_by_polarisation": {"at 17° from a": 1.71, "at 34° from c": 1.72, "along b": 1.73}, "birefringence_at_long_wavelengths": 0.021, "birefringence_at_589_nm": 0.024, "abbe_number": 42, "onset_of_direct_absorption_at_1_per_μm_eV": 4.23, "onset_above_band_gap_eV": 0.09, "onset_of_direct_absorption_at_10_per_μm_eV": 6.06, "direct_absorption_at_589_nm_per_μm": 0, "efficiency_of_an_ideal_solar_cell_0.5_μm_thick_by_direct_absorption_percent": 0.0}, "structure": {"cell": {"a": 7.395, "b": 10.463, "c": 8.411, "beta": 107.02}, "sites": [["K", "4e", 0.1738, 0.1753, 0.0591], ["Mo", "4e", 0.2333, 0.5996, 0.2602], ["P", "4e", 0.1318, 0.6011, 0.8259], ["P", "4e", 0.445, 0.6404, 0.6961], ["O", "4e", 0.0102, 0.0017, 0.2171], ["O", "4e", 0.0728, 0.7317, 0.7462], ["O", "4e", 0.1295, 0.5972, 0.0028], ["O", "4e", 0.3203, 0.6059, 0.5245], ["O", "4e", 0.345, 0.5739, 0.8229], ["O", "4e", 0.3574, 0.0847, 0.761], ["O", "4e", 0.4603, 0.7172, 0.2378]], "relaxed_in": "r²SCAN+U (U = 2.7 eV on Mo)", "starting_structure": "a measured one from the Crystallography Open Database"}, "ground_state": {"method": "r²SCAN+U", "program": "dft", "energy_above_hull_meV_per_atom": 0, "magnetic_order": "antiferromagnetic"}, "notes_on_the_results": {"notes": ["Every transition is moved down by 0.41 eV, which makes the least direct gap 4.14 eV, as in HSE06. That is also its band gap.", "The transition across r²SCAN+U's least direct gap is forbidden or nearly so: its Kane energy 2|p|²/m is under 0.01 eV. The first transition at that point whose mean Kane energy is 1 eV or more lies 2.16 eV higher.", "The polarisations' onsets lie close together: their spread, from where one reaches 1 per μm to where all do, is 0.07 eV.", "Up to 11 eV, the mean ε₂, smoothed by 0.1 eV, has peaks of 0.26 at 4.8 eV and 2.2 at 9.0 eV.", "HSE06 can hold up moments and open a false gap in a compound of a 4d or 5d metal that is really a metal, as many ruthenates and molybdates are."]}, "run_times": {"this_property": ["HSE06 single point with band energies (88 atoms, 4 k-points, bands at 1 k-point, spin-polarised): 70 s on 32 vCPUs (AMD EPYC).", "PBEsol+U single point (88 atoms, 4 k-points, spin-polarised): 17 s on 16 vCPUs (AMD EPYC).", "HSE06 single point (88 atoms, 4 k-points, spin-polarised): 94 s on 32 vCPUs (AMD EPYC).", "r²SCAN+U single point with independent-particle optics (88 atoms, 36 k-points, 603 bands, k·p interpolation between the k-points, spin-polarised): 8.5 min on 16 vCPUs (AMD EPYC).", "r²SCAN+U single point with independent-particle optics (88 atoms, 36 k-points, 1 k-point for the optics, 205 empty bands, spin-polarised): 7.8 min on 16 vCPUs (AMD EPYC).", "Together these used 5.9 vCPU-hours."]}}